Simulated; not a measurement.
{"subject": "Segregation of Ru in place of Co to the coincidence interface of Si-terminated CoSi2(111) with two sheets of graphene", "series": ["Guests in place of Co at the coincidence interface of Si-terminated CoSi2(111) with two sheets of graphene, in which the guest changes", "Ru in place of Co at the interfaces of CoSi2 (fluorite), in which the other material or the faces that meet changes"], "method": "Plane-wave PAW r²SCAN+rVV10, at a cutoff of 510 eV, with no spin–orbit coupling, zero-point energy or entropy. The periodic cell has 192 sites and one guest for every 1.10 nm² of the interface, 11.3 Å from its images. Its size is fixed, and its second interface, whose atoms are held, is 13.9 Å away across the CoSi2. The learned potential PET-MAD proposed forms at the interface from 21 starts. r²SCAN+rVV10 relaxed 1 of those forms, mostly the likeliest to be lowest. The perfect crystal, in a cell of 96 sites, was searched likewise. Throughout, the perfect crystal included, the guest replaces one Co atom. It may prefer another sort of site, which isn't compared here. A guest beside a vacancy wasn't tried, and a large one may lie lower there. Nor was it tried on the sites of the C or inside that, where it may lie lower. Relaxations ran to 0.015 eV/Å, looser than the program's default, on 4 k-points with a Gaussian smearing of 0.25 eV. Each energy is a single point on 27 k-points, at a smearing of 0.15 eV, with a search for lower electronic states, extrapolated to no smearing. In those the program solves a few k-points and interpolates to the rest, which isn't its default, and the search's trials take a coarser mesh. The other cells' meshes are about as dense. The other methods are such single points on r²SCAN+rVV10's lowest structures, scaled to their own volume of CoSi2: rev-vdW-DF2 (390 eV, lengths × 1.0081) and RPBE+D4 (390 eV, lengths × 0.994). Neighbours are an element's atoms up to 1.25 times as far as its nearest. A segregation energy is a form's energy less that of the guest's lowest form in the perfect crystal, so a negative one means that the interface binds it. Whether the guest would dissolve or precipitate isn't tested.", "known_errors": "In our tests on 6 cases at interfaces, twice the area moved the lowest segregation energy by 0.04 eV on average (8% of the mean size, and at most 0.11 eV), and the change in the work of separation by 0.07 eV on average (8% of the mean size, and at most 0.18 eV). Harder searches on other potentials found a form over 0.05 eV lower, in the bulk or at the interface, in none of 20 random cases, and on the faces in 4 of 20. None of those tests had a compound wire or SiO2. ", "lab_check": "Too few measurements could be compared to pass or fail our segregation energies at interfaces. Against the only one, a loosely measured enthalpy at Al's interface with Al₂O₃, r²SCAN bound the guest too weakly, by 57% of the measured size.", "clean_interface": {"method": "r²SCAN+rVV10", "surface_cells_of_wire_and_partner": [3, 7], "angle_between_their_shortest_lattice_vectors_deg": 10.9, "wire_strain_percent": 0, "partner_principal_strains_percent": [0.1, 0.1], "wire_thickness_A": 13.9, "partner_thickness_A": 6.7, "wire_atoms_in_a_full_layer": 27, "wire_atoms_added_at_the_interface": 0, "wires_outer_layers": [{"atoms": 27, "spacing_from_the_partners_first_layer_A": 4.1}], "pairs_across_the_interface": {"Co-C": {"shortest_A": 4.15}, "Si-C": {"shortest_A": 3.4}}, "a_layer_of_the_wire": "It has 3 planes, over which its values are means. The outermost plane is 3.41 Å from the partner's first layer.", "work_of_separation_J_m2": 0.4, "work_of_parting_one_layer_within_the_wire_J_m2": 3.67, "found_by": "learned potentials' searches over translations and the number of the wire's formula units, with the lowest forms relaxed in r²SCAN+rVV10. The orientation and termination were chosen, and the interface was kept sharp."}, "in_the_perfect_crystal": [{"form": "in place of Co", "r²SCAN+rVV10": {"site_without_the_guest": {"neighbours": "8 Si at a mean 2.30 Å", "Voronoi_volume_A3": 10.5}, "guest_to_neighbours_A": {"Si": [2.4, 2.4, 2.4, 2.4, 2.4, 2.4, 2.4, 2.41]}, "guest_Voronoi_volume_A3": 12.0, "largest_move_of_the_host_A": 0.11, "guest_Bader_charge_e": -1.65}}], "at_the_interface": [{"form": "in place of Co, 2.4 Å from the plane", "such_places_per_nm2": 8.2, "r²SCAN+rVV10": {"site_without_the_guest": {"neighbours": "7 Si at a mean 2.28 Å", "Voronoi_volume_A3": 12.6}, "guest_to_neighbours_A": {"Si": [2.36, 2.37, 2.37, 2.43, 2.44, 2.44, 2.46]}, "guest_Voronoi_volume_A3": 15.0, "largest_move_of_the_host_A": 0.17, "guest_Bader_charge_e": -1.34, "segregation_energy_eV": -0.5}}], "lowest_form": {"segregation_energy_eV": {"r²SCAN+rVV10": -0.5, "rev-vdW-DF2": -0.41, "RPBE+D4": -0.58}, "agreement": "The methods agree on the sign. In r²SCAN+rVV10, rev-vdW-DF2 and RPBE+D4 the interface binds the guest. They span 0.17 eV, or 29% of the largest."}, "cohesion": {"method": "The cell is parted between its two materials by 13 Å of vacuum, with a dipole correction, and relaxed. The change in the work of separation is the guest's energy on the faces less that in its lowest form at the interface (Rice and Wang's measure), so a positive one strengthens it and a negative one embrittles it. This is ideal brittle parting, with no plasticity, and it matters only as far as the guest gathers there. r²SCAN+rVV10 relaxed 1 of the potential's forms on the faces. The two materials stay joined at the cell's second interface.", "lab_check": "This sort missed its lab check, of the sign of a guest's effect on adhesion. With the guest in the lowest form that counted on either face, r²SCAN (in some cases r²SCAN+rVV10) had the right sign in 12 of 13 cases where it lowers a measured adhesion, and in 6 of 11 where it raises one (3 of 11 before we found values on oxides' faces unsound, and stopped counting them). With the guest kept on the wire's face those were 9 of 13 and 9 of 11. Most of the measurements are loose, and a bare face can be far more reactive than a real one.", "with_the_guest_on_the_face_of_the_wire": {"form": "in place of Co, 0.4 Å beneath the outermost plane of the face of CoSi2, though open to the vacuum", "r²SCAN+rVV10": {"site_without_the_guest": {"neighbours": "7 Si at a mean 2.28 Å"}, "guest_to_neighbours_A": {"Si": [2.37, 2.37, 2.37, 2.43, 2.43, 2.43, 2.46]}, "largest_move_of_the_host_A": 0.18, "guest_Bader_charge_e": -1.33, "change_in_work_function_eV": -0.04, "segregation_energy_eV": -0.49}, "change_in_work_of_separation_eV_per_guest": {"r²SCAN+rVV10": 0.0, "rev-vdW-DF2": 0.0, "RPBE+D4": 0.03}, "at_this_coverage": {"r²SCAN+rVV10": {"J_m2": 0.0, "percent_of_the_clean_work": 0.0}}, "agreement": "In r²SCAN+rVV10, rev-vdW-DF2 and RPBE+D4 the value is within 0.05 eV of zero."}, "with_the_guest_on_the_face_of_the_other_material": "No form there counted, so there's no value, though that parting may be the easier one."}, "structure": {"about": "The lowest form at the interface, relaxed in r²SCAN+rVV10, in Å, from the guest outwards. The interface is normal to z.", "cell": [[5.63, 9.751, 0.0], [-11.259, 0.0, 0.0], [0.0, 0.0, 20.642]], "atoms": "Ru 0.00 0.00 0.00; Si 0.00 2.31 0.49; Si 2.00 -1.16 0.48; Si -2.00 -1.16 0.49; Si -1.92 1.10 -1.01; Si 0.00 -2.22 -1.01; Si 1.92 1.11 -1.01; Si 0.00 0.00 -2.46; Co -1.89 3.26 -0.24; Co 1.89 3.26 -0.24; Co -3.77 0.00 -0.24; Co 3.77 0.00 -0.24; Co -1.88 -3.27 -0.24; Co 1.88 -3.27 -0.25; C 0.73 -0.19 3.84; Co 0.00 -2.15 -3.28; Co -1.86 1.08 -3.28; Co 1.87 1.08 -3.28; C -0.34 0.74 3.84; C 0.46 -1.58 3.84; C -1.68 0.28 3.84; C 2.07 0.28 3.83; Si -3.77 2.17 0.40; Si 3.77 2.17 0.41; Si 0.00 -4.35 0.40; C -0.07 2.13 3.84; C -0.88 -2.05 3.84; C -1.95 -1.12 3.83; Si 0.00 4.34 -1.02; Si -3.76 -2.17 -1.02; Si 3.76 -2.17 -1.02; Si -3.75 0.00 -2.53; Si -1.88 -3.25 -2.53; Si -1.87 3.25 -2.53; Si 1.88 3.25 -2.53; Si 1.88 -3.25 -2.53; Si 3.76 0.00 -2.53; Si 0.00 2.16 -4.03; Si -1.87 -1.08 -4.03; Si 1.87 -1.08 -4.03; C 2.34 1.67 3.83; C 1.27 2.60 3.83; C 1.54 -2.51 3.83; C -2.75 1.20 3.83; C 3.14 -0.65 3.83; C -1.15 3.06 3.84; C 2.88 -2.04 3.83; C -2.49 2.60 3.83; C -1.15 -3.44 3.84; C -3.29 -1.58 3.83; Co 0.00 4.33 -3.31; Co -3.75 -2.17 -3.31; Co 3.75 -2.17 -3.31; C 1.27 -3.90 3.83; C -4.09 0.74 3.83; C 3.68 2.13 3.82; C 1.54 3.99 3.83; Si -5.63 -1.10 0.40; Si -3.77 -4.33 0.40; C -0.07 -4.37 3.83; Si 3.76 4.33 -1.01; Si 5.63 1.09 -1.01; C -4.36 -0.65 3.83; C 4.48 -0.19 3.83; Si 0.00 -4.32 -4.04; Si -3.74 2.16 -4.04; Si 3.75 2.16 -4.04; C -0.88 4.45 3.83; Si 0.01 -2.16 -5.59; Si -1.86 1.09 -5.59; Si 1.89 1.09 -5.59; C -2.49 -3.90 3.83; C -3.56 -2.97 3.83; C 4.75 1.20 3.82; C -3.56 3.53 3.82; Co 5.63 3.25 -0.26; Co -5.63 -3.25 -0.26; C 3.95 3.53 3.82; C 2.88 4.46 3.83; C 2.34 -4.83 3.82; Co 3.75 4.33 -3.31; Co 5.63 1.08 -3.31; Co -1.86 -1.07 -6.33; Co 0.01 2.18 -6.33; Co 1.89 -1.07 -6.34; C -5.70 -1.12 3.83; Si -5.63 -3.25 -2.55; Si 5.63 3.25 -2.54; Si -5.63 -1.09 -4.04; Si -3.75 -4.33 -4.04; Si -3.74 -2.16 -5.61; Si 3.77 -2.16 -5.61; Si 0.01 4.35 -5.61; C -4.90 -3.44 3.83; Si 0.01 0.01 -7.11; C -0.26 0.79 7.18; C -0.52 -0.61 7.19; C 0.55 -1.54 7.19; C 1.08 1.25 7.18; C 6.09 1.67 3.82; C -1.86 -1.07 7.19; C -1.33 1.71 7.18; C 2.16 0.32 7.19; C 1.89 -1.07 7.19; C -5.97 -2.51 3.83; C 5.29 3.99 3.83; Co 0.01 -4.32 -6.33; Co -3.74 2.18 -6.34; Co 3.76 2.18 -6.33; C 0.28 -2.93 7.18; C -2.94 -0.14 7.19; C -2.67 1.25 7.19; C 1.35 2.64 7.18; C -2.13 -2.47 7.19; C -1.06 3.11 7.18; C -1.06 -3.39 7.18; C 0.28 3.57 7.18; C 2.96 -2.00 7.19; C 6.36 3.06 3.82; Si 5.64 1.09 -5.61; C 3.50 0.79 7.19; Si 3.77 4.34 -5.61; Si -1.86 -3.24 -7.11; Si -3.74 0.01 -7.11; Si 1.89 -3.24 -7.11; Si -1.86 3.26 -7.11; C -5.17 -4.83 3.83; Si 3.76 0.01 -7.11; Si 1.89 3.26 -7.11; C 1.35 -3.86 7.18; C 2.69 3.11 7.19; C -4.28 -0.61 7.18; C 2.69 -3.39 7.19; C -3.74 2.18 7.19; C 3.77 2.18 7.19; C -3.47 -2.93 7.19; C 4.57 -0.14 7.18; C 4.30 -1.54 7.18; C -2.13 4.04 7.19; Co -5.62 -1.07 -6.34; Co -3.74 -4.32 -6.34; Si -7.50 -4.33 0.41; Si 7.50 4.33 -1.01; C -4.55 -2.00 7.18; C -1.33 -4.79 7.18; C -3.47 3.57 7.19; C -7.31 -2.97 3.82; Si -1.86 -1.07 -8.63; Si 0.01 2.18 -8.63; Si 1.89 -1.07 -8.63; C -5.35 0.32 7.18; C 2.96 4.50 7.19; C -3.74 -4.32 7.19; C 5.11 2.64 7.19; Co 7.51 4.33 -3.31; Co 0.01 0.01 -9.40; C -7.58 -4.37 3.82; Si -7.50 -4.33 -4.04; C -5.89 -2.47 7.18; Si -5.62 -3.24 -7.11; C 6.18 1.71 7.19; Si 5.64 3.26 -7.11; Si 0.01 -4.32 -8.63; Si -3.74 2.18 -8.63; Si 3.77 2.18 -8.63; C 5.37 4.04 7.18; C -5.08 -4.79 7.19; Co -1.86 -3.24 -9.40; Co -3.74 0.01 -9.40; Co 1.89 -3.24 -9.40; Co -1.86 3.26 -9.40; Co 3.77 0.01 -9.40; Co 1.89 3.26 -9.40; C -6.15 -3.86 7.19; Si 0.01 -2.15 -10.05; Si -1.87 1.10 -10.05; Si 1.89 1.09 -10.05; Si 7.52 4.34 -5.61; Si -5.62 -1.07 -8.63; Si -3.74 -4.32 -8.63; Co -7.49 -4.32 -6.34; C 6.71 4.50 7.18; Si -3.74 -2.16 -10.05; Si 3.76 -2.15 -10.05; Si 0.02 4.35 -10.05; C -7.49 -4.32 7.19; Co -5.62 -3.24 -9.40; Co 5.64 3.26 -9.40; Si 5.64 1.10 -10.05; Si 3.76 4.35 -10.05; Si -7.49 -4.32 -8.63; Si 7.52 4.34 -10.05"}, "run_times": ["r²SCAN+rVV10 stresses of the perfect crystal, for its lattice, in the DFT code (3 atoms): 8 s on 16 vCPUs (AMD EPYC).", "relaxations with the learned potential PET-MAD, which propose the guest's sites, 3 runs (96 to 192 atoms): 54 to 257 s each on 16 vCPUs (AMD EPYC, Intel Xeon).", "r²SCAN+rVV10 relaxation, 10 runs (96 to 192 atoms): 90 to 3,690 s each on 8 vCPUs (AMD EPYC, AMD EPYC 9755, Intel Xeon).", "r²SCAN+rVV10 single point, with a search for lower electronic states, in the DFT code, 2 runs (96 atoms): 547 to 682 s each on 8 vCPUs (Intel Xeon).", "rev-vdW-DF2 stresses of the perfect crystal, for its lattice, in the DFT code (3 atoms): 11 s on 16 vCPUs (AMD EPYC).", "rev-vdW-DF2 single point, with a search for lower electronic states, in the DFT code, 2 runs (96 atoms): 268 to 304 s each on 8 vCPUs (AMD EPYC, Intel Xeon).", "RPBE+D4 stresses of the perfect crystal, for its lattice, in the DFT code (3 atoms): 8 s on 16 vCPUs (AMD EPYC).", "RPBE+D4 single point, with a search for lower electronic states, in the DFT code, 2 runs (96 atoms): 206 to 245 s each on 8 vCPUs (AMD EPYC, Intel Xeon).", "r²SCAN+rVV10 single point, with a search for lower electronic states, in the DFT code, 3 runs (192 atoms): 673 to 1,413 s each on 16 vCPUs (AMD EPYC, Intel Xeon).", "rev-vdW-DF2 single point, with a search for lower electronic states, in the DFT code, 2 runs (192 atoms): 349 to 524 s each on 16 vCPUs (AMD EPYC, Intel Xeon).", "rev-vdW-DF2 single point, with a search for lower electronic states, in the DFT code, 2 runs (192 atoms): 21 to 27 s each on one H200.", "RPBE+D4 single point, with a search for lower electronic states, in the DFT code, 2 runs (192 atoms): 261 to 341 s each on 16 vCPUs (AMD EPYC, Intel Xeon).", "RPBE+D4 single point, with a search for lower electronic states, in the DFT code, 2 runs (192 atoms): 22 to 26 s each on one H200.", "r²SCAN+rVV10 single point, with a search for lower electronic states, in the DFT code (192 atoms): 79 s on one H200."]}